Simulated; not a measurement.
{"formula": "Rb2NaCoF6", "space_group": "Immm", "property": "refractive index and optical absorption", "method": {"name": "r²SCAN+U by independent particles, moved to HSE06's gap, without excitons, local fields, phonons or spin–orbit coupling", "program": "dft", "known_error": "We have no test on magnets, and in our tests on 54 other crystals with direct gaps over 1.2 eV, it missed the refractive index measured below the gap by 3% on average."}, "notes": ["In a magnet one shift for all transitions is crude, and those within an ion's own shell, which colour many such crystals, are missing.", "The onsets share the error of HSE06's gap. In our tests on 44 magnetic insulators of 3d metals, HSE06 missed the measured gap, mostly an edge of absorption, by 0.7 eV on average, and was usually too wide.", "The remaining notes are on the crystal's structure and ground state.", "In our tests on five chlorides and bromides, the gap in r²SCAN with a U was up to 1.5 eV too narrow. We have tested no fluoride, whose gap may be several eV too narrow.", "r²SCAN+U can choose the wrong magnetic order, or give one to a crystal that really has none.", "With a U, an order of the d orbitals can distort a crystal far more than it really does."], "caution": "Some of these results are doubtful; see the notes after them.", "structure": {"cell": {"a": 5.897, "b": 5.955, "c": 8.448}, "sites": [["Rb", "4i", 0, 0, 0.2508], ["Na", "2b", 0, 0.5, 0.5], ["Co", "2d", 0.5, 0, 0.5], ["F", "4j", 0.5, 0, 0.269], ["F", "8n", 0.2262, 0.2697, 0]], "relaxed_in": "r²SCAN+U (U = 2.3 eV on Co)", "starting_structure": "a calculated one from the Materials Project"}, "values": {"refractive_index_at_long_wavelengths": 1.5, "electronic_permittivity": 2.26, "refractive_index_at_589_nm": 1.52, "refractive_index_at_589_nm_by_polarisation": {"along a": 1.53, "along b": 1.52, "along c": 1.51}, "abbe_number": 44, "onset_of_direct_absorption_at_1_per_μm_eV": 5.02, "onset_above_band_gap_eV": 0.94, "onset_of_direct_absorption_at_10_per_μm_eV": 5.28, "direct_absorption_at_589_nm_per_μm": 0, "efficiency_of_an_ideal_solar_cell_0.5_μm_thick_by_direct_absorption_percent": 0.0}, "ground_state": {"method": "r²SCAN+U", "program": "dft", "energy_above_hull_meV_per_atom": 0, "magnetic_order": "antiferromagnetic"}, "notes_on_the_results": {"notes": ["Every transition is moved up by 1.60 eV, which makes the least direct gap 4.09 eV, as in HSE06. That is also its band gap.", "The transition across r²SCAN+U's least direct gap is forbidden or nearly so: its Kane energy 2|p|²/m is under 0.01 eV. No transition at that point up to 3.0 eV higher has a mean Kane energy of 1 eV.", "Direct absorption that is under 1 per μm, but can still matter in a thick piece, begins at the least direct gap of 4.09 eV.", "Some polarisation reaches 1 per μm at 4.55 eV, but from 4.65 to 4.98 eV none does, and only at 5.11 eV do they all. By axis, it is first reached at 4.98 eV along a, 5.09 eV along b and 4.55 eV along c. In between, the strongest absorption falls back to 0.03 per μm, at 4.84 eV.", "Up to 11 eV, the mean ε₂, smoothed, has peaks of 1.9 at 5.4 eV, 0.78 at 6.4 eV, 2.0 at 7.9 eV and 1.2 at 9.0 eV.", "A weaker band lies below the main absorption, and the onset at 1 per μm may be either's.", "The remaining notes are on the crystal's structure and ground state.", "The crystal's structure is within 0.1 Å of space group Fm-3m.", "The crystal's relaxation began in space group Fm-3m with 10 atoms in the primitive cell, and didn't keep that symmetry."]}, "run_times": {"this_property": ["HSE06 single point with band energies (20 atoms, 24 k-points, bands at 4 k-points, spin-polarised): 41 s on 16 vCPUs (AMD EPYC).", "r²SCAN+U single point with independent-particle optics, 2 runs (20 atoms, 150 k-points, spin-polarised): 36 s (1 k-point for the optics, 40 empty bands) and 6.5 min (73 empty bands) on 16 vCPUs (AMD EPYC).", "Together these used 2.1 vCPU-hours."]}}